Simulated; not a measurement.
{"material": "amorphous SiO₂/largely crystalline HfO₂ with an oxide layer of 50% Sn and 50% Sr", "family": "dipole layers between amorphous silica and largely crystalline hafnia", "design": {"dopant": "Sr", "codopant": "Sn", "share": 50}, "added_cations_1e14_per_cm2": {"Sn": 3.63, "Sr": 3.63}, "method": "Learned potentials made this structure. NEP89 quenched the two films, and PET-MAD relaxed them, and then, with every mass set to 25 u, melted the middle of the stack at 5000 K, held it at 3200 K for 4.5 ps, cooled it to 1400 K in 9 ps and then to 100 K, and relaxed it. r²SCAN at 500 eV (PAW, Γ point, dipole correction) then relaxed it for up to 12 steps, towards 0.12 eV/Å. Atoms tagged 0 stayed where the potentials put them, and those tagged 2 moved as one body. The undoped stacks' and crystalline oxides' values were calculated beforehand in the DFT code, with the same PAW files. A threshold shift is the vacuum step of a blank, which is the same stack with a layer of HfO₂, less this stack's.", "check_against_measurements": "This method missed its check: for six elements, differences between mean shifts were 0.32 V off, where 0.25 was allowed and predicting no change gives 0.44. That supports a large change's direction, and not its size. The other quantities are unchecked. No measured shift was compared for Sn. Measured with Sr alone, in other stacks: the most negative of five caps of unknown dose (Kirsch et al., Applied Physics Letters, 2008), whose shifts were 0.25 to 0.6 V in size (Sivasubramani et al., VLSI Symposium 2007).", "limits": "There is no silicon channel, gate metal or fixed charge, and the layer was put at the interface by hand. The potentials have no explicit long-range electrostatics. PET-MAD's energies favour large dipoles more than r²SCAN's do, so it probably exaggerates differences between layers. The slab's free faces can set its gap. The melt's height is fixed by an assumed volume for each oxide, which the added thickness mostly repeats.", "note": "This is one small glass. Its step scatters from glass to glass by 0.6 to 1.2 V, depending on the layer, so only the mean of many is a prediction. A state's shares are as the DFT code divides it among the atoms, and another division would give other shares.", "zero_of_the_shifts": "The blank only adds HfO₂ to HfO₂, which should shift nothing, yet its vacuum step lies 0.26 ± 0.05 V from that of the stack with no layer, for an unknown cause. So the zero of these shifts is unsure by about that much, and those from the blank were mostly more negative than the measured ones.", "threshold_shift_of_all_cells_V": {"mean": -0.624, "standard_error": 0.077, "cells": 123, "mean_from_the_stack_with_no_layer": -0.378}, "r2SCAN": {"vacuum_step_hafnia_less_silica_eV": -1.54, "slab_gap_eV": 2.874, "highest_filled_state_shares": {"O": 0.94, "Si": 0.04, "Hf": 0.0, "Sn": 0.0, "Sr": 0.01}, "lowest_empty_state_shares": {"O": 0.6, "Si": 0.02, "Hf": 0.13, "Sn": 0.23, "Sr": 0.02}, "threshold_shift_V": 0.806, "largest_force_left_eV_per_angstrom": 0.046, "dopants": {"Sn": {"effective_coordination_number": 5.34, "oxygen_bond_angstrom": 2.052, "share_of_its_oxygens_on_Si": 0.26, "share_of_its_oxygens_on_Hf": 0.68}, "Sr": {"effective_coordination_number": 4.72, "oxygen_bond_angstrom": 2.458, "share_of_its_oxygens_on_Si": 0.56, "share_of_its_oxygens_on_Hf": 0.39}}, "Si_O_Si_bridges": 43, "oxygens_on_one_Si": 10, "O_O_bonds": 0}, "structure_from_the_learned_potentials": {"cell_angstrom": [10.5, 10.5, 29.0], "elements": "O O Si O O O O O O O Si O O O Si Si O O Si Si O O Si Si O O Si O Si Si O Si Si Si Si Si O Si Si O Si O Si O O O O O Si O O O O O O Si O O O O O O O Si O O Si O O O O O O Hf Hf Hf O O O Hf O O O O O Hf O O O Hf Hf Hf O O O Hf O O O O O Hf O O O O O O O Hf O O O O Hf O Hf O O Hf Hf O O O Hf O O O O O Hf O Hf Hf Hf Hf O Hf O O O Hf O Hf Sn Sr O Sr O Sn O O O O O O Sr O O Sn Sn O Sr O", "tags": "10100010110100101111011010000011100011111111101011110000100000100001011122112221211122111112122221211212212122121111121221112222222111121112222111111111111111111111", "positions_angstrom": [[8.419, 8.854, 9.933], [10.096, 2.97, 6.001], [1.086, 9.599, 11.201], [10.276, 7.886, 8.124], [8.275, 9.634, 7.481], [0.673, 5.413, 7.243], [8.469, 4.667, 10.346], [6.567, 9.819, 5.336], [1.107, 6.399, 9.662], [1.022, 0.287, 12.296], [7.968, 6.648, 6.35], [9.813, 7.592, 16.303], [10.433, 0.871, 7.546], [6.603, 4.826, 8.342], [5.411, 7.791, 13.749], [10.237, 1.318, 5.991], [5.227, 2.728, 12.938], [0.809, 1.74, 14.57], [6.432, 3.452, 13.748], [1.799, 5.192, 10.463], [8.426, 7.992, 5.494], [3.456, 2.152, 11.13], [7.244, 5.929, 12.198], [3.906, 7.888, 7.9], [2.775, 6.173, 11.4], [9.047, 0.356, 5.367], [1.273, 0.52, 8.377], [5.052, 3.951, 6.521], [8.095, 9.594, 5.868], [8.754, 8.41, 8.433], [6.447, 2.972, 10.261], [3.52, 7.637, 11.061], [3.147, 2.673, 9.631], [2.573, 0.771, 5.837], [4.541, 2.48, 6.972], [5.128, 10.182, 6.001], [2.449, 8.778, 11.52], [1.628, 0.587, 13.781], [8.806, 8.468, 11.519], [8.122, 9.628, 12.346], [6.882, 4.444, 9.918], [4.511, 7.682, 12.349], [3.636, 2.436, 12.732], [2.85, 4.269, 9.654], [2.684, 3.61, 13.29], [2.347, 10.496, 7.272], [5.706, 4.159, 15.075], [4.578, 6.407, 7.751], [9.686, 3.606, 10.076], [0.544, 4.25, 10.844], [6.271, 5.666, 10.913], [9.475, 2.122, 10.552], [7.896, 7.128, 7.919], [5.435, 1.147, 6.683], [3.135, 2.264, 6.175], [9.962, 4.317, 6.964], [10.436, 8.529, 11.558], [4.354, 2.448, 8.578], [2.32, 7.533, 7.662], [6.473, 6.124, 5.993], [8.878, 5.3, 6.24], [1.109, 0.936, 5.156], [4.03, 8.081, 9.571], [0.96, 6.769, 8.137], [9.624, 3.639, 8.41], [4.681, 8.892, 6.887], [5.628, 5.337, 7.144], [1.862, 1.882, 9.037], [3.78, 10.468, 5.077], [6.648, 6.777, 13.472], [3.183, 1.07, 13.556], [1.031, 10.02, 9.633], [5.728, 5.67, 21.912], [6.983, 2.168, 23.493], [8.925, 3.774, 18.34], [5.972, 2.423, 19.737], [8.451, 5.673, 22.099], [5.729, 2.169, 21.911], [5.691, 0.42, 23.868], [3.046, 7.536, 18.142], [5.689, 7.425, 23.868], [1.951, 0.377, 20.308], [4.667, 6.934, 14.992], [10.141, 2.118, 18.34], [0.436, 3.921, 23.86], [9.567, 7.421, 22.386], [1.949, 7.482, 16.359], [9.814, 7.388, 20.281], [7.392, 4.314, 16.976], [5.891, 5.877, 16.265], [8.94, 0.423, 18.31], [6.985, 9.167, 23.493], [7.602, 2.005, 18.484], [3.203, 2.172, 22.108], [5.731, 9.166, 21.91], [9.566, 3.921, 22.385], [0.437, 0.42, 23.861], [7.071, 7.21, 19.739], [8.453, 9.17, 22.1], [4.574, 3.935, 20.207], [10.056, 9.078, 18.372], [4.315, 7.424, 22.398], [9.825, 0.369, 20.214], [8.132, 7.419, 23.916], [2.878, 3.921, 23.92], [4.538, 7.358, 20.274], [5.69, 3.923, 23.868], [1.889, 5.636, 18.066], [8.13, 3.921, 23.912], [1.728, 9.17, 23.493], [8.49, 6.907, 11.813], [0.436, 7.421, 23.861], [7.218, 7.058, 16.987], [1.877, 4.0, 19.95], [5.784, 5.683, 19.83], [5.23, 0.484, 19.95], [1.029, 2.1, 19.835], [0.479, 5.665, 21.904], [7.152, 4.196, 19.668], [1.729, 5.669, 23.492], [6.984, 5.671, 23.493], [1.887, 7.487, 19.793], [4.651, 8.75, 18.102], [2.914, 3.748, 16.288], [9.566, 0.422, 22.387], [3.201, 9.173, 22.108], [2.877, 0.422, 23.923], [3.201, 5.672, 22.106], [0.476, 2.169, 21.906], [8.132, 0.42, 23.915], [4.317, 0.422, 22.399], [9.831, 3.994, 20.201], [8.573, 7.61, 18.412], [0.888, 9.297, 19.904], [5.806, 9.008, 19.7], [4.317, 3.923, 22.396], [1.019, 5.468, 14.603], [3.178, 3.866, 18.247], [4.692, 5.768, 17.94], [0.478, 9.166, 21.906], [8.449, 2.17, 22.099], [1.73, 2.17, 23.492], [2.875, 7.421, 23.921], [0.646, 5.697, 19.837], [0.45, 5.936, 16.484], [2.36, 7.294, 13.906], [7.396, 4.464, 12.938], [7.539, 0.969, 10.61], [5.042, 2.804, 17.947], [0.581, 9.191, 16.457], [10.412, 4.013, 16.546], [7.329, 2.325, 14.499], [6.206, 0.712, 16.465], [5.65, 9.259, 14.189], [7.537, 9.487, 18.749], [2.441, 2.071, 18.388], [7.648, 10.326, 14.65], [1.567, 9.715, 14.711], [9.543, 0.027, 16.406], [6.502, 2.605, 16.424], [1.483, 3.552, 14.956], [2.02, 9.425, 17.938], [3.948, 0.463, 17.316], [9.676, 5.782, 18.298]]}, "structure_after_r2SCAN": {"cell_angstrom": [10.5, 10.5, 29.0], "elements": "O O Si O O O O O O O Si O O O Si Si O O Si Si O O Si Si O O Si O Si Si O Si Si Si Si Si O Si Si O Si O Si O O O O O Si O O O O O O Si O O O O O O O Si O O Si O O O O O O Hf Hf Hf O O O Hf O O O O O Hf O O O Hf Hf Hf O O O Hf O O O O O Hf O O O O O O O Hf O O O O Hf O Hf O O Hf Hf O O O Hf O O O O O Hf O Hf Hf Hf Hf O Hf O O O Hf O Hf Sn Sr O Sr O Sn O O O O O O Sr O O Sn Sn O Sr O", "tags": "10100010110100101111011010000011100011111111101011110000100000100001011122112221211122111112122221211212212122121111121221112222222111121112222111111111111111111111", "positions_angstrom": [[8.44, 8.869, 9.926], [10.096, 2.97, 6.001], [1.074, 9.657, 11.162], [10.276, 7.886, 8.124], [8.275, 9.634, 7.481], [0.673, 5.413, 7.243], [8.49, 4.78, 10.299], [6.567, 9.819, 5.336], [1.094, 6.398, 9.663], [1.078, 0.434, 12.139], [7.968, 6.648, 6.35], [9.654, 7.798, 16.019], [10.433, 0.871, 7.546], [6.603, 4.826, 8.342], [5.306, 7.921, 13.671], [10.237, 1.318, 5.991], [5.186, 2.823, 12.814], [0.694, 1.938, 14.351], [6.39, 3.557, 13.6], [1.794, 5.195, 10.471], [8.426, 7.992, 5.494], [3.446, 2.117, 11.08], [7.195, 6.068, 12.214], [3.906, 7.888, 7.9], [2.788, 6.214, 11.356], [9.047, 0.356, 5.367], [1.273, 0.52, 8.377], [5.052, 3.951, 6.521], [8.095, 9.594, 5.868], [8.754, 8.41, 8.433], [6.437, 3.105, 10.339], [3.506, 7.676, 10.992], [3.131, 2.678, 9.604], [2.573, 0.771, 5.837], [4.541, 2.48, 6.972], [5.128, 10.182, 6.001], [2.422, 8.806, 11.458], [1.568, 0.778, 13.648], [8.788, 8.578, 11.521], [8.061, 9.759, 12.27], [6.895, 4.548, 9.931], [4.535, 7.773, 12.223], [3.598, 2.552, 12.64], [2.835, 4.272, 9.651], [2.613, 3.755, 13.065], [2.347, 10.496, 7.272], [5.586, 4.269, 14.874], [4.578, 6.407, 7.751], [9.661, 3.653, 10.077], [0.531, 4.264, 10.85], [6.285, 5.811, 10.886], [9.398, 2.192, 10.586], [7.896, 7.128, 7.919], [5.435, 1.147, 6.683], [3.135, 2.264, 6.175], [9.962, 4.317, 6.964], [10.417, 8.64, 11.636], [4.354, 2.448, 8.578], [2.32, 7.533, 7.662], [6.473, 6.124, 5.993], [8.878, 5.3, 6.24], [1.109, 0.936, 5.156], [4.045, 8.148, 9.534], [0.96, 6.769, 8.137], [9.624, 3.639, 8.41], [4.681, 8.892, 6.887], [5.628, 5.337, 7.144], [1.844, 1.886, 9.028], [3.78, 10.468, 5.077], [6.541, 6.846, 13.526], [3.14, 1.254, 13.568], [0.992, 9.993, 9.588], [5.615, 5.892, 21.622], [6.87, 2.39, 23.204], [8.821, 3.988, 18.065], [5.833, 2.64, 19.463], [8.338, 5.894, 21.809], [5.616, 2.39, 21.621], [5.578, 0.641, 23.578], [2.945, 7.731, 17.889], [5.576, 7.646, 23.578], [1.836, 0.598, 20.028], [4.476, 7.11, 14.867], [10.014, 2.327, 18.062], [0.323, 4.142, 23.57], [9.454, 7.642, 22.096], [1.777, 7.671, 16.123], [9.694, 7.597, 19.997], [7.298, 4.488, 16.712], [5.812, 6.023, 16.006], [8.823, 0.635, 18.044], [6.872, 9.388, 23.204], [7.473, 2.208, 18.218], [3.09, 2.393, 21.818], [5.618, 9.387, 21.62], [9.453, 4.142, 22.096], [0.324, 0.641, 23.571], [6.944, 7.445, 19.49], [8.34, 9.391, 21.81], [4.457, 4.156, 19.93], [9.941, 9.287, 18.105], [4.202, 7.645, 22.108], [9.71, 0.575, 19.929], [8.02, 7.64, 23.626], [2.765, 4.142, 23.63], [4.405, 7.577, 19.964], [5.577, 4.144, 23.579], [1.772, 5.84, 17.791], [8.017, 4.142, 23.622], [1.615, 9.391, 23.203], [8.451, 7.042, 11.903], [0.323, 7.642, 23.571], [7.099, 7.208, 16.776], [1.765, 4.21, 19.675], [5.674, 5.905, 19.547], [5.113, 0.702, 19.706], [0.919, 2.317, 19.548], [0.366, 5.886, 21.614], [7.029, 4.412, 19.385], [1.616, 5.89, 23.202], [6.872, 5.892, 23.203], [1.773, 7.692, 19.528], [4.522, 8.983, 17.803], [2.79, 3.953, 16.012], [9.453, 0.643, 22.098], [3.088, 9.394, 21.818], [2.764, 0.643, 23.633], [3.089, 5.894, 21.816], [0.363, 2.39, 21.616], [8.019, 0.641, 23.625], [4.204, 0.643, 22.109], [9.719, 4.214, 19.92], [8.444, 7.827, 18.176], [0.792, 9.512, 19.626], [5.671, 9.241, 19.39], [4.204, 4.144, 22.106], [0.853, 5.65, 14.325], [3.054, 4.081, 17.97], [4.585, 5.95, 17.675], [0.365, 9.387, 21.616], [8.336, 2.391, 21.809], [1.617, 2.392, 23.202], [2.762, 7.642, 23.631], [0.542, 5.911, 19.554], [0.294, 6.144, 16.211], [2.241, 7.457, 13.728], [7.393, 4.593, 12.88], [7.459, 1.038, 10.494], [4.908, 3.004, 17.681], [0.442, 9.365, 16.224], [10.294, 4.217, 16.289], [7.298, 2.457, 14.362], [6.054, 0.88, 16.256], [5.537, 9.402, 14.055], [7.413, 9.699, 18.451], [2.317, 2.28, 18.097], [7.542, 10.466, 14.511], [1.486, 9.913, 14.557], [9.443, 0.234, 16.161], [6.397, 2.758, 16.236], [1.349, 3.758, 14.701], [1.905, 9.61, 17.681], [3.75, 0.661, 16.891], [9.566, 5.998, 18.023]]}, "run_times": ["melt and quench of 2 cells with the learned potential PET-MAD, 64 runs (164 atoms): 2,154 to 6,388 s each on 4 vCPUs (AMD EPYC, Intel Xeon).", "r²SCAN relaxation, 127 runs (164 atoms): 113 to 1,072 s each on 16 vCPUs (AMD EPYC, Intel Xeon).", "HSE06 single point, 3 runs (164 atoms): 432 to 1,224 s each on 16 vCPUs (AMD EPYC, Intel Xeon)."]}